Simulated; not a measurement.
{"fragment": "CH3N(CH3)NH", "formula": "C2H7N2", "face": "TiN(100)", "about": "Part of a network of reactions for the thermal atomic layer deposition of TiN on itself. The slab was cut from the crystal at rev-vdW-DF2's lattice (a = 4.230 Å), and is 6.4 Å thick, with its lowest 50% of atoms held and N and Ti outermost. In rev-vdW-DF2 it had the lowest surface energy of 6 endings with the film's own formula, of 6 low-index faces that aren't polar, each in its smallest cell. In rev-vdW-DF2's tests of this slab with Cl, CO and an adatom, a finer k-mesh than the energies' moved an energy of adsorption by up to 0.03 eV (1.4%), a wider cell (where the site was the same) by 0.010 eV (0.5%), and more held layers by 0.12 eV (6.2%), where the percentages are of those energies' mean size. Its low work function can bring the program's warning of density in the vacuum, but 7.5 Å more vacuum moved the energies of NH₃, NH₂ and Br by under 0.001 eV (0.1% of their binding). Vibrations are taken on a rigid slab, so by the reduced mass the stretch of a bond to one of its N, other than H's, can be a quarter or more too low.", "method": "Plane-wave PAW DFT. rev-vdW-DF2 made the structures and vibrations, from starts that learned potentials proposed, and r²SCAN+rVV10, optB88-vdW and RPBE are single points on those structures. optB88-vdW is close kin to rev-vdW-DF2, so their agreement shows little, and RPBE has no dispersion, so it binds large fragments too weakly. A star marks what is adsorbed. Each fragment is alone in its cell on a clean face, where a film that grows is crowded and rough. Energies are electronic, with no zero-point energy unless they say so. The slab is Ti48N48, with its lowest 48 atoms held, in a cell of 1.07 nm² by 25 Å, with a dipole correction. Its k-mesh is 2×2 shifted for structures and 3×3 for energies, which are extrapolated from a Gaussian smearing of 0.2 eV. Each energy had a search for lower electronic states. rev-vdW-DF2's also tested for a magnet, and the other methods have spin only where it found one. Free molecules and solids were relaxed in rev-vdW-DF2 too, in cells and meshes of their own, and each method has one cutoff for them and the slab. Atoms count as bonded within 1.22 times the sum of their covalent radii plus 0.1 Å, and hollows of different stacking aren't told apart. Wavenumbers are with the slab held still, so by the reduced mass the stretch of a bond to one of its atoms is too low, by up to about half where that atom is much the lighter.", "search": "The learned potential PET-MAD relaxed 112 starts, which were made by docking it at random sites. It then tried 64 changes to the lowest. Another learned potential relaxed 144 more starts. DFT relaxed 2 of the proposed structures.", "known_errors": ["Against 9 binding energies of H, O and small molecules on Ru, Rh and Ir, derived from measurements, the mean absolute error was 0.33 eV (29% of the mean size) in rev-vdW-DF2, 0.49 (43%) in r²SCAN+rVV10, 0.33 (29%) in optB88-vdW and 0.29 (25%) in RPBE. In rev-vdW-DF2, all of them were too strong. RPBE's error is mostly that of NH₃ and two alkanes, which it binds too weakly or not at all. In rev-vdW-DF2, 7 differences between them of over 0.2 eV (0.61 on average) were 25% off, and 100% had the right sign. So rev-vdW-DF2 missed our pass mark (0.2 eV and 25%, with differences under 50% off and 85% right in sign). Trends between faces are barely tested. No measured case had a halogen, a precursor or a large ligand, or was on Mo or a compound.", "A random 75 early fragments were searched again, about three times as hard and from another seed. In rev-vdW-DF2 that found a state over 0.1 eV lower (3% of a mean formation energy) in 6 of them, by at most 0.8 eV. The larger ones among them had had about 50 to 65 starts on PET-MAD, where later ones have 112."], "formation_energy_eV": {"reaction": "2 CH4(g) + 2 NH3(g) → CH3N(CH3)NH* + 3.5 H2(g)", "rev-vdW-DF2": 2.29, "r²SCAN+rVV10": 2.44, "optB88-vdW": 2.1, "RPBE": 3.81, "range": "1.71 eV, 64% of their mean size (0.34 eV without RPBE)", "signs": "agree"}, "in_rev-vdW-DF2": {"bonded": "N to 1 Ti (×2)", "bonds_to_the_slab_Å": {"N5–Ti(s)": [2.43], "N10–Ti(s)": [2.02]}, "own_bonds_Å": {"C1–N5": 1.47, "N5–C6": 1.47, "N5–N10": 1.44}, "bader_charge_e": -0.56, "bader_charges_e": {"C1": 0.3, "N5": -0.67, "C6": 0.3, "N10": -0.81}, "work_function_eV": {"clean": 3.17, "with_it": 2.83}, "d_band_centre_of_the_bonded_atoms_when_clean_eV": 0.8, "largest_move_of_a_slab_atom_Å": 0.25, "wavenumbers_cm-1": "77 103 137 187 204 207 287 298 366 442 480 552 819 946 962 1063 1128 1163 1181 1327 1360 1387 1412 1430 1430 1449 2877 2884 2967 2972 3012 3014 3294", "poses_and_their_eV_above_it_on_the_structures_mesh": [["N to 1 Ti (×2)", 0.0], ["N to 2 Ti", 0.53]], "structure_Å": "C1 0.00 0.00 2.95; H2 0.24 0.36 3.97; H3 -0.58 -0.94 3.02; H4 0.94 -0.18 2.41; N5 -0.77 1.01 2.21; C6 -2.01 1.33 2.95; H7 -2.54 2.13 2.41; H8 -2.65 0.44 3.02; H9 -1.77 1.69 3.97; N10 0.02 2.20 2.02; H11 0.28 2.59 2.94; Ti(s) -1.26 0.27 -0.06; Ti(s) 0.37 2.72 0.10"}, "run_times": ["a search for a fragment's poses with the learned potential PET-MAD (107 atoms): 384 s on 16 vCPUs (AMD EPYC).", "relaxations with a learned potential, and not DFT (107 atoms): 23 s on one shared H100.", "rev-vdW-DF2 relaxation of a slab, 3 runs (96 to 107 atoms): 72 to 208 s each on 16 vCPUs (AMD EPYC, Intel Xeon).", "rev-vdW-DF2 single point on a slab, with a search for lower electronic states, 3 runs (96 to 107 atoms): 53 to 389 s each on 16 vCPUs (AMD EPYC, Intel Xeon).", "r²SCAN+rVV10 single point on a slab, with a search for lower electronic states, 2 runs (96 to 107 atoms): 141 to 173 s each on 16 vCPUs (AMD EPYC).", "optB88-vdW single point on a slab, with a search for lower electronic states, 2 runs (96 to 107 atoms): 53 s each on 16 vCPUs (AMD EPYC).", "RPBE single point on a slab, with a search for lower electronic states, 2 runs (96 to 107 atoms): 110 to 125 s each on 16 vCPUs (Intel Xeon).", "rev-vdW-DF2 force constants of an adsorbate by finite differences in the DFT code, 2 runs (107 atoms): 699 to 1,367 s each on 16 vCPUs (AMD EPYC, Intel Xeon)."]}